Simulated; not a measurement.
{"property": "hyperfine couplings of a paramagnetic defect, as ESR and ENDOR would see them", "host": "θ-Al₂O₃", "formula": "Al2O3", "defect": "N on a site of O", "symbol": "N_O", "charge": 2, "spin_S": "1/2", "lies_on": "site 1 of O's 3 kinds (3 Al at a mean 1.83 Å in the crystal)", "method": "Every coupling is calculated by DFT, and not measured, in the plane-wave PAW program VASP 6.6.1 (a patched build), with the tensors as in Szász, Hornos, Marsman and Gali (Phys. Rev. B 88, 075202). Each is under its method's name: the screened hybrid HSE06; DD-PBE0, an unscreened hybrid with a share of 1/ε∞ = 0.332 of exact exchange (with ε∞ from r²SCAN in our DFT code); the meta-GGA r²SCAN; or the GGA PBEsol. With less exact exchange a trapped carrier tends to spread further. The cell has 190 sites, on r²SCAN's lattice from our DFT code, with the Γ point alone, a cutoff of 400 eV and the PAW files Al_GW, N and O. The starting structure and the spin came from an earlier search over sites, shapes and spins, in r²SCAN and HSE06 in our DFT code. HSE06 relaxed it at that spin, aiming at forces under 0.05 eV/Å. Each method was then made self-consistent at that one structure and spin, from HSE06's orbitals. The contact term includes VASP's perturbative term for the core's polarisation at N and O, which VASP finds with a GGA's potential in every method. It leaves out the frozen core's polarisation at Al. The calculation is scalar-relativistic, with no spin–orbit coupling, and so has no g shift and no orbital term. It has no vibrations either. Nuclear spins, moments and abundances are from EasySpin's table, after Stone (IAEA INDC(NDS)-0658 and 0650).", "lab_check": "For nuclei other than transition-metal guests' own, the method passed its check against 73 measured couplings of 45 centres: HSE06's median error in a coupling's size was 7%, with 65 within 30%. DD-PBE0's was 7%, r²SCAN's 10% and PBEsol's 19%. HSE06's median error in 16 measured quadrupole couplings' sizes was 8%, and 58 of 71 centres had the point group of their source's model. Signs weren't checked, and many of the measured values were read from abstracts or from others' tables. Another 8 measured centres have no finished calculation.", "known_error": "In tests in HSE06 on a few centres, the largest coupling of the atom with the most spin changed by up to 7% in a cell twice as large (5 centres, in SiC, AlN, Si₃N₄ and HfO₂), by up to 3% with a higher cutoff and finer grids (9 centres), and by under 1% when relaxed further (10). In the first two of those tests, weaker couplings changed by up to 11% and 6%. All of those were at the Γ point. For five more centres in smaller cells of InGaZnO₄, In₂O₃ and ZnO, three of them at a mean-value point, the higher cutoff and finer grids changed none by over 4%. In narrower gaps the spin reaches further, and the errors are larger: for Se⁺ in Si, in PBEsol, 512 sites on a mesh changed the nearest Si's coupling by about 20%, and a weaker one by over a factor of two. Each PAW file was tested on a few small radicals or free ions, against all-electron X2C in PySCF in the same functional, with the coupling's operator by our own code. Each isotope below has VASP's error in a for the worst test with s-like spin, and for the worst with pure p or d spin, whose a comes from polarisation alone, where there was such a test. Those errors are percentages of the all-electron HSE06 value, and a positive one lies on the side away from zero. With p or d spin, much of r²SCAN's and PBEsol's difference from HSE06 in a is this error in the core's treatment, so b and the atoms' spins compare the functionals more fairly. The field gradients weren't tested in that way. Quadrupole couplings of B, Zn, Ga, Ge and In may be somewhat off. Searching 61 defects again, with three times the random moves, found a lower state at 7 of their 183 stable charges (4%).", "definitions": "Couplings are for H = S·A·I, with the state's whole spin S, and include the sign of the isotope's magnetic moment. The isotropic part a is the contact term. The axial part b is half of the dipolar principal value of largest size, so an axial tensor has a + 2b along its axis and a − b across it. At g = 2, 28.0 MHz splits a line by 1 mT. Vzz is the electric field gradient's principal value of largest size, and η is |Vxx − Vyy|/|Vzz|. In the methods other than HSE06, b and Vzz are from the principal values whose axes lie nearest to HSE06's. An atom's spin is the net spin, in electrons, of all the space that is nearer to it than to any other atom, so a vacancy's is shared among its neighbours. The parts by angular momentum are those within its PAW sphere, which misses much of a diffuse orbital and can take in some of a neighbour's. Places are in Å from the defect's middle. They and the axes are in the Cartesian frame of the primitive cell below. A small v is a vacancy.", "notes": ["The quadrupole coupling of Al may be somewhat too small, through its PAW file."], "structure_in_HSE06": {"in_words": "One N lies 0.85 Å from a 3-fold site of O, with 1 O at 1.38 Å and 2 Al at 1.91 to 2.08 Å. Of the host's other atoms, these have drawn apart: Al–O from 1.87 to 2.96 Å.", "atoms_as_element_x_y_z_spin": ["N 0.00 0.00 0.00 0.71", "O -1.27 -0.43 0.33 0.19", "Al 0.97 0.48 1.57 0.00", "Al 0.82 -1.06 -1.59 0.00", "O 0.53 -2.47 -0.41 0.03"]}, "spin_on_all_atoms_by_element": {"HSE06": {"Al": 0.01, "N": 0.71, "O": 0.28}, "DD-PBE0": {"Al": 0.01, "N": 0.73, "O": 0.26}, "r²SCAN": {"Al": 0.01, "N": 0.7, "O": 0.29}, "PBEsol": {"Al": 0.03, "N": 0.64, "O": 0.33}}, "isotopes": {"¹⁴N": {"I": "1", "γ/2π_MHz/T": 3.078, "Q_barn": 0.02044, "natural_abundance_percent": 99.632, "tests_on_radicals": {"with s-like spin": {"all_electron_a_in_HSE06_MHz": 127, "VASP's_error_percent": {"HSE06": 2, "r²SCAN": 13, "PBEsol": 5}}, "with pure p spin": {"all_electron_a_in_HSE06_MHz": 26.2, "VASP's_error_percent": {"HSE06": 6, "r²SCAN": 67, "PBEsol": 22}}, "VASP's_error_in_b_in_HSE06_percent": 3}}, "¹⁷O": {"I": "5/2", "γ/2π_MHz/T": -5.774, "Q_barn": -0.0256, "natural_abundance_percent": 0.038, "tests_on_radicals": {"with s-like spin": {"all_electron_a_in_HSE06_MHz": -275, "VASP's_error_percent": {"HSE06": 3, "r²SCAN": 15, "PBEsol": 6}}, "with pure p spin": {"all_electron_a_in_HSE06_MHz": -58.8, "VASP's_error_percent": {"HSE06": 5, "r²SCAN": 69, "PBEsol": 19}}, "VASP's_error_in_b_in_HSE06_percent": 2}}, "²⁷Al": {"I": "5/2", "γ/2π_MHz/T": 11.103, "Q_barn": 0.1466, "natural_abundance_percent": 100.0, "tests_on_radicals": {"with s-like spin": {"all_electron_a_in_HSE06_MHz": 640, "VASP's_error_percent": {"HSE06": -1, "r²SCAN": -5, "PBEsol": 0}}, "with pure p spin": {"all_electron_a_in_HSE06_MHz": -118, "VASP's_error_percent": {"HSE06": 4, "r²SCAN": 11, "PBEsol": -4}}, "VASP's_error_in_b_in_HSE06_percent": 0}}}, "about_the_shells": "No symmetry was imposed on the runs. The approximate point group has those of the crystal's operations that keep the nearby atoms within 0.07 Å (0.2 Å in a flexible network, if its bonds match), and the main spins and their couplings within 15%, in HSE06 or on a mesh if one was run. Spins and tensors are averaged over it, since the supercell and its k-point often have less symmetry than the defect. Where they split like nuclei by more than that, the group found is too low. A shell is the nuclei of one element that lie about as far from the defect's middle and whose principal values match within about 5% of the largest, by symmetry or by chance. Its values are their mean, and its place, neighbours and axis are those of one of them. Only the defect's own atoms, those with the most spin and the most strongly coupled are given, and none that lies nearly as close to the defect's image in the next cell. The values are for one frozen structure, whose spin can be gathered on fewer atoms than ESR finds. A real centre that hops or tunnels between like distortions shows their average, and one on another of the host's sites may differ.", "approximate_point_group": "C1", "shells": [{"nucleus": "¹⁴N", "count": 1, "role": "the defect's own and the one with the most spin in HSE06", "place_Å": "0.00 0.00 0.00", "neighbours": "1 O at 1.38 Å and 2 Al at 1.91 to 2.08 Å", "spin_on_each_atom": {"HSE06": 0.711, "DD-PBE0": 0.73, "r²SCAN": 0.701, "PBEsol": 0.641}, "spin_in_its_sphere_in_HSE06": {"s": 0.02, "p": 0.476}, "isotropic_a_MHz": {"HSE06": 30.1, "DD-PBE0": 33.8, "r²SCAN": 51.9, "PBEsol": 18.6}, "core's_part_of_a_in_HSE06_MHz": -36.9, "axial_b_MHz": {"HSE06": 37.5, "DD-PBE0": 38.3, "r²SCAN": 37.9, "PBEsol": 33.3}, "principal_values_in_HSE06_MHz": [105, -8.23, -6.61], "axis_of_b_in_HSE06": "-0.36 0.88 -0.31", "quadrupole_coupling_eQVzz/h_MHz": {"HSE06": -6.87, "DD-PBE0": -6.97, "r²SCAN": -6.95, "PBEsol": -6.43}, "η_in_HSE06": 0.6}, {"nucleus": "¹⁷O", "count": 1, "place_Å": "-1.27 -0.43 0.33", "from_the_nearest_atom_with_the_most_spin_Å": 1.38, "neighbours": "1 N at 1.38 Å and 2 Al at 1.85 to 2.24 Å", "spin_on_each_atom": {"HSE06": 0.194, "DD-PBE0": 0.185, "r²SCAN": 0.194, "PBEsol": 0.215}, "spin_in_its_sphere_in_HSE06": {"s": 0.004, "p": 0.155}, "isotropic_a_MHz": {"HSE06": -22.9, "DD-PBE0": -26.2, "r²SCAN": -34.6, "PBEsol": -10.8}, "core's_part_of_a_in_HSE06_MHz": 28.4, "axial_b_MHz": {"HSE06": -36.2, "DD-PBE0": -35.4, "r²SCAN": -35.3, "PBEsol": -37.4}, "principal_values_in_HSE06_MHz": [-95.3, 14.4, 12.1], "axis_of_b_in_HSE06": "-0.36 0.87 -0.33", "quadrupole_coupling_eQVzz/h_MHz": {"HSE06": -11.7, "DD-PBE0": -11.9, "r²SCAN": -11.8, "PBEsol": -10.9}, "η_in_HSE06": 0.19}, {"nucleus": "²⁷Al", "count": 1, "place_Å": "0.97 0.48 1.57", "from_the_nearest_atom_with_the_most_spin_Å": 1.91, "neighbours": "3 O at 1.72 to 1.75 Å and 1 N at 1.91 Å", "spin_on_each_atom": {"HSE06": 0.003, "DD-PBE0": 0.002, "r²SCAN": 0.001, "PBEsol": 0.004}, "spin_in_its_sphere_in_HSE06": {"s": -0.003, "p": -0.003, "d": 0.003}, "isotropic_a_MHz": {"HSE06": -24.2, "DD-PBE0": -25.6, "r²SCAN": -26.0, "PBEsol": -20.9}, "axial_b_MHz": {"HSE06": 1.38, "DD-PBE0": 1.38, "r²SCAN": 1.26, "PBEsol": 1.32}, "principal_values_in_HSE06_MHz": [-25.8, -25.3, -21.4], "axis_of_b_in_HSE06": "0.46 0.71 0.53", "quadrupole_coupling_eQVzz/h_MHz": {"HSE06": 9.26, "DD-PBE0": 9.4, "r²SCAN": 8.76, "PBEsol": 8.76}, "η_in_HSE06": 0.59}, {"nucleus": "¹⁷O", "count": 1, "place_Å": "0.53 -2.47 -0.41", "from_the_nearest_atom_with_the_most_spin_Å": 2.56, "neighbours": "3 Al at 1.76 to 1.87 Å", "spin_on_each_atom": {"HSE06": 0.025, "DD-PBE0": 0.024, "r²SCAN": 0.029, "PBEsol": 0.032}, "spin_in_its_sphere_in_HSE06": {"s": 0.001, "p": 0.021}, "isotropic_a_MHz": {"HSE06": -7.48, "DD-PBE0": -7.93, "r²SCAN": -8.79, "PBEsol": -5.75}, "core's_part_of_a_in_HSE06_MHz": 3.4, "axial_b_MHz": {"HSE06": -4.66, "DD-PBE0": -4.46, "r²SCAN": -5.25, "PBEsol": -5.44}, "principal_values_in_HSE06_MHz": [-16.8, -2.85, -2.79], "axis_of_b_in_HSE06": "0.03 0.99 0.12", "quadrupole_coupling_eQVzz/h_MHz": {"HSE06": 2.93, "DD-PBE0": 2.93, "r²SCAN": 2.8, "PBEsol": 2.76}, "η_in_HSE06": 0.46}, {"nucleus": "¹⁷O", "count": 1, "place_Å": "1.91 -0.97 1.64", "from_the_nearest_atom_with_the_most_spin_Å": 2.7, "neighbours": "3 Al at 1.73 to 1.87 Å", "spin_on_each_atom": {"HSE06": 0.022, "DD-PBE0": 0.021, "r²SCAN": 0.025, "PBEsol": 0.03}, "spin_in_its_sphere_in_HSE06": {"s": 0.001, "p": 0.019}, "isotropic_a_MHz": {"HSE06": -7.09, "DD-PBE0": -7.44, "r²SCAN": -8.16, "PBEsol": -5.9}, "core's_part_of_a_in_HSE06_MHz": 3.12, "axial_b_MHz": {"HSE06": -4.22, "DD-PBE0": -4.02, "r²SCAN": -4.86, "PBEsol": -5.22}, "principal_values_in_HSE06_MHz": [-15.5, -2.91, -2.82], "axis_of_b_in_HSE06": "0.64 -0.26 0.72", "quadrupole_coupling_eQVzz/h_MHz": {"HSE06": 3.74, "DD-PBE0": 3.76, "r²SCAN": 3.56, "PBEsol": 3.44}, "η_in_HSE06": 0.21}, {"nucleus": "²⁷Al", "count": 1, "place_Å": "0.82 -1.06 -1.59", "from_the_nearest_atom_with_the_most_spin_Å": 2.08, "neighbours": "5 O at 1.85 to 2.01 Å and 1 N at 2.08 Å", "spin_on_each_atom": {"HSE06": -0.001, "DD-PBE0": -0.001, "r²SCAN": -0.002, "PBEsol": 0.001}, "spin_in_its_sphere_in_HSE06": {"s": -0.002, "p": -0.002, "d": 0.001}, "isotropic_a_MHz": {"HSE06": -14.0, "DD-PBE0": -14.7, "r²SCAN": -15.4, "PBEsol": -11.9}, "axial_b_MHz": {"HSE06": 1.28, "DD-PBE0": 1.27, "r²SCAN": 1.09, "PBEsol": 1.23}, "principal_values_in_HSE06_MHz": [-15.5, -15.1, -11.5], "axis_of_b_in_HSE06": "-0.35 0.39 0.85", "quadrupole_coupling_eQVzz/h_MHz": {"HSE06": -2.7, "DD-PBE0": -2.75, "r²SCAN": -2.55, "PBEsol": -2.52}, "η_in_HSE06": 0.58}, {"nucleus": "¹⁷O", "count": 1, "place_Å": "-0.95 1.94 -2.10", "from_the_nearest_atom_with_the_most_spin_Å": 3.01, "neighbours": "4 Al at 1.81 to 2.10 Å", "spin_on_each_atom": {"HSE06": 0.012, "DD-PBE0": 0.011, "r²SCAN": 0.013, "PBEsol": 0.015}, "spin_in_its_sphere_in_HSE06": {"p": 0.009}, "isotropic_a_MHz": {"HSE06": -3.44, "DD-PBE0": -3.56, "r²SCAN": -4.23, "PBEsol": -3.24}, "core's_part_of_a_in_HSE06_MHz": 1.51, "axial_b_MHz": {"HSE06": -2.14, "DD-PBE0": -2.08, "r²SCAN": -2.49, "PBEsol": -2.48}, "principal_values_in_HSE06_MHz": [-7.72, -1.33, -1.28], "axis_of_b_in_HSE06": "0.43 -0.55 0.72", "quadrupole_coupling_eQVzz/h_MHz": {"HSE06": -1.13, "DD-PBE0": -1.12, "r²SCAN": -1.08, "PBEsol": -1.06}, "η_in_HSE06": 0.61}, {"nucleus": "²⁷Al", "count": 1, "place_Å": "-2.28 -0.87 -1.16", "from_the_nearest_atom_with_the_most_spin_Å": 2.7, "neighbours": "4 O at 1.72 to 1.85 Å", "spin_on_each_atom": {"HSE06": 0.001, "DD-PBE0": 0.0, "r²SCAN": 0.001, "PBEsol": 0.002}, "spin_in_its_sphere_in_HSE06": {"p": -0.001, "d": 0.001}, "isotropic_a_MHz": {"HSE06": -4.14, "DD-PBE0": -4.22, "r²SCAN": -4.6, "PBEsol": -4.03}, "axial_b_MHz": {"HSE06": 0.98, "DD-PBE0": 0.97, "r²SCAN": 0.96, "PBEsol": 1.0}, "principal_values_in_HSE06_MHz": [-5.25, -4.99, -2.17], "axis_of_b_in_HSE06": "0.70 0.48 0.53", "quadrupole_coupling_eQVzz/h_MHz": {"HSE06": 13.6, "DD-PBE0": 13.7, "r²SCAN": 13.0, "PBEsol": 13.0}, "η_in_HSE06": 0.31}], "agreement_between_methods": {"about": "Each is against HSE06. The overlap is 1 − Σ|s − s′|/Σ(|s| + |s′|) over all atoms, and is 1 where their spins are the same. The counts and the mean are over the shells above that have a principal value of 5 MHz or more in HSE06, and the mean is of the changes' sizes, in the principal value whose axis lies nearest to that of HSE06's largest.", "DD-PBE0": {"overlap_of_the_atoms'_spins": 0.98, "shells_with_the_same_sign_of_a": "8 of 8", "same_strongest_shell": true, "mean_change_in_the_largest_principal_value_percent": 2}, "r²SCAN": {"overlap_of_the_atoms'_spins": 0.98, "shells_with_the_same_sign_of_a": "8 of 8", "same_strongest_shell": true, "mean_change_in_the_largest_principal_value_percent": 13}, "PBEsol": {"overlap_of_the_atoms'_spins": 0.93, "shells_with_the_same_sign_of_a": "8 of 8", "same_strongest_shell": false, "mean_change_in_the_largest_principal_value_percent": 9}}, "host_crystal": {"space_group": "C2/m", "primitive_cell_Å": ["0.0000 2.9100 0.0000", "-1.3533 0.0000 5.4554", "5.9045 -1.4550 -0.0128"], "supercell_matrix": [[4, -1, 0], [1, -1, -2], [3, 2, 1]], "nearest_image_Å": 12.9}, "run_times": ["a rough start in PBEsol or PBEsol+U, an HSE06 relaxation, and the couplings in HSE06 and then in the three other methods, in VASP (190 atoms): 7,478 s on 16 vCPUs (AMD EPYC)."]}